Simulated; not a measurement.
{"formula": "C16H17AlBrNS", "space_group": "P-1", "property": "relaxed structure and formation energy", "method": {"name": "r²SCAN+rVV10", "program": "dft", "known_error": "On molecular and organic crystals with hydrogen in our tests, none with a Hubbard U, it put 14 formation energies 0.1 eV per atom below their measured enthalpies, and made volumes 5% too small, on average. Its competing phases and elements may have used any of our builds. Put on one zero, their energies agreed within 0.13 meV per atom in nine of ten, but about one magnetic run in fifty ended in another state."}, "notes": ["The hull is built from a list of measured and predicted phases of these elements, in the same method. Most of those were relaxed by a learned potential and then loosely by DFT, which in a few left the potential's cell as it was.", "The formation energy leaves out zero-point energy, which matters with so much hydrogen.", "The cohesive energy is relative to free atoms, and not to free molecules.", "An organic compound can lie far above the hull and still keep, since its bonds change only over high barriers.", "The groups are judged by their atoms' distances, and leave out bonds to metals.", "A label such as H1 counts that element's sites, in the structure's order.", "Our list of phases has no other structure of this formula, so none was compared.", "In a crystal of molecules, the gap in r²SCAN+rVV10 was typically 35 to 45% narrower than by G₀W₀ in our tests."], "values": {"formation_energy_eV_per_atom": -0.041, "energy_above_hull_meV_per_atom": 245, "cohesive_energy_eV_per_atom": 4.8, "band_gap_eV": 2.65, "gap_is_direct": false, "least_direct_gap_eV": 2.67, "density_g_per_cm3": 1.57, "volume_Å3_per_atom": 10.32, "magnetic_order": "none", "covalent_groups_of_non_metals_per_formula_unit": {"C13H8BrNS": 1, "CH3": 3}, "dimensions_of_bonding": 0, "is_polar": false, "nearest_neighbours_Å": {"H–C": 1.08, "N–C": 1.32, "C–C": 1.38, "C–S": 1.73, "C–Br": 1.89, "Al–C": 1.99}, "neighbours": {"N": "2 C at 1.32 and 1.39 Å (111° apart) and 1 Al at 2.07 Å", "H1, H2, H3, H4, H5, H6, H7, H8, H9, H10, H11, H12, H13, H14, H15, H16 and H17": "1 C at 1.08 to 1.10 Å", "Al": "3 C at 1.99 Å and 1 N at 2.07 Å [AlC₃N tetrahedron, angles 104 to 119°]", "C1, C2 and C4": "3 H at 1.09 to 1.10 Å and 1 Al at 1.99 Å", "C3, C5, C6, C7, C12, C13, C15 and C16": "1 H at 1.08 Å and 2 C at 1.38 to 1.40 Å (C–C–C 118 to 121°)", "C8": "2 C at 1.39 Å (122° apart) and 1 Br at 1.89 Å", "C9": "1 N at 1.39 Å and 2 C at 1.40 and 1.41 Å", "C10": "3 C (2 at 1.40 and 1 at 1.45 Å)", "C11": "1 N at 1.32 Å, 1 C at 1.45 Å (N–C–C 125°) and 1 S at 1.73 Å", "C14": "2 C at 1.39 and 1.41 Å (122° apart) and 1 S at 1.73 Å", "S": "2 C at 1.73 Å (90° apart)", "Br": "1 C at 1.89 Å"}, "lowest_mixture_of_other_formulas": [{"formula": "CH4", "space_group": "I-43m", "share_of_atoms": 0.473, "formation_energy_eV_per_atom": -0.258, "structure_is_from": "the Materials Project"}, {"formula": "C", "share_of_atoms": 0.338}, {"formula": "NH4Br", "space_group": "P-43m", "share_of_atoms": 0.108, "formation_energy_eV_per_atom": -0.6, "structure_is_from": "the Materials Project"}, {"formula": "Al2S3", "space_group": "I4_1/amd", "share_of_atoms": 0.045, "formation_energy_eV_per_atom": -1.26, "structure_is_from": "the Materials Project"}, {"formula": "Al(NH3)Br3", "space_group": "Pbca", "share_of_atoms": 0.024, "formation_energy_eV_per_atom": -0.952, "structure_is_by_analogy": true}, {"formula": "AlN", "space_group": "P6_3mc", "share_of_atoms": 0.012, "formation_energy_eV_per_atom": -1.678, "structure_is_from": "the Materials Project"}], "energy_above_that_mixture_meV_per_atom": 245}, "structure": {"cell": {"a": 9.58, "b": 9.73, "c": 10.137, "alpha": 63.87, "beta": 75.26, "gamma": 64.61}, "sites": [["N", "2i", 0.2319, 0.2383, 0.0553], ["H", "2i", 0.0275, 0.5871, 0.3596], ["H", "2i", 0.0696, 0.8633, 0.3018], ["H", "2i", 0.0644, 0.4707, 0.1753], ["H", "2i", 0.0221, 0.9749, 0.1175], ["H", "2i", 0.1443, -0.029, 0.4862], ["H", "2i", 0.0773, 0.1619, 0.9162], ["H", "2i", 0.1545, 0.5618, 0.8395], ["H", "2i", 0.1671, 0.6784, 0.9255], ["H", "2i", 0.0901, 0.1779, 0.4609], ["H", "2i", 0.2143, 0.73, 0.7353], ["H", "2i", 0.1946, 0.0832, 0.7003], ["H", "2i", 0.2165, 0.8757, 0.1575], ["H", "2i", 0.2782, 0.0712, 0.4016], ["H", "2i", 0.3916, 0.8448, 0.3045], ["H", "2i", 0.4586, 0.0745, 0.5946], ["H", "2i", 0.4438, 0.7441, 0.785], ["H", "2i", 0.4813, 0.6272, 0.6008], ["Al", "2i", 0.079, 0.1465, 0.2196], ["C", "2i", 0.1014, 0.9466, 0.1945], ["C", "2i", 0.1326, 0.6872, 0.826], ["C", "2i", 0.1425, 0.5131, 0.3288], ["C", "2i", 0.1563, 0.0882, 0.4093], ["C", "2i", 0.1636, 0.4471, 0.2258], ["C", "2i", 0.1935, 0.1573, 0.8703], ["C", "2i", 0.2597, 0.1139, 0.7494], ["C", "2i", 0.2711, 0.4833, 0.3913], ["C", "2i", 0.2791, 0.1963, 0.9321], ["C", "2i", 0.3123, 0.3524, 0.1849], ["C", "2i", 0.3332, 0.2844, 0.0763], ["C", "2i", 0.4095, 0.1095, 0.689], ["C", "2i", 0.4201, 0.393, 0.3502], ["C", "2i", 0.4269, 0.1986, 0.8661], ["C", "2i", 0.4403, 0.3283, 0.2463], ["C", "2i", 0.4944, 0.1537, 0.745], ["S", "2i", 0.4973, 0.2688, 0.9551], ["Br", "2i", 0.2412, 0.5659, 0.538]], "relaxed_in": "r²SCAN+rVV10", "before_relaxation": {"source": "a measured one from the Crystallography Open Database", "space_group": "P-1", "cell": {"a": 9.734, "b": 9.838, "c": 10.218, "alpha": 65.71, "beta": 76.46, "gamma": 64.52}, "sites": [["N", "2i", 0.2323, 0.233, 0.058], ["H", "2i", 0.0483, 0.5743, 0.3555], ["H", "2i", 0.0505, 0.8913, 0.266], ["H", "2i", 0.0818, 0.4661, 0.1824], ["H", "2i", 0.0899, 0.9654, 0.1006], ["H", "2i", 0.0929, 0.0498, 0.4816], ["H", "2i", 0.0993, 0.1482, 0.9144], ["H", "2i", 0.1286, 0.5929, 0.8323], ["H", "2i", 0.1405, 0.6806, 0.9247], ["H", "2i", 0.1559, 0.1883, 0.4091], ["H", "2i", 0.1959, 0.7281, 0.761], ["H", "2i", 0.2016, 0.084, 0.71], ["H", "2i", 0.2198, 0.8692, 0.2077], ["H", "2i", 0.2604, 0.0136, 0.4119], ["H", "2i", 0.4231, 0.8381, 0.2975], ["H", "2i", 0.4417, 0.0808, 0.6105], ["H", "2i", 0.466, 0.7315, 0.7822], ["H", "2i", 0.4985, 0.624, 0.6072], ["Al", "2i", 0.0848, 0.1429, 0.218], ["C", "2i", 0.1152, 0.9412, 0.1951], ["C", "2i", 0.1216, 0.6937, 0.8313], ["C", "2i", 0.1454, 0.5118, 0.3285], ["C", "2i", 0.1579, 0.0921, 0.4041], ["C", "2i", 0.1659, 0.4464, 0.2258], ["C", "2i", 0.1946, 0.1501, 0.8732], ["C", "2i", 0.2565, 0.1113, 0.7518], ["C", "2i", 0.272, 0.4827, 0.3907], ["C", "2i", 0.2782, 0.1923, 0.9333], ["C", "2i", 0.3108, 0.3513, 0.1861], ["C", "2i", 0.3307, 0.2829, 0.0771], ["C", "2i", 0.4005, 0.1122, 0.6901], ["C", "2i", 0.4177, 0.3929, 0.351], ["C", "2i", 0.4186, 0.2006, 0.8669], ["C", "2i", 0.4365, 0.328, 0.2469], ["C", "2i", 0.4823, 0.1586, 0.7451], ["S", "2i", 0.487, 0.2734, 0.9547], ["Br", "2i", 0.2427, 0.5659, 0.537]]}}, "measured": ["Measured at 150 K: a = 9.734 Å, b = 9.838 Å, c = 10.218 Å, α = 65.71°, β = 76.46° and γ = 64.52° (Huang et al., Polym. Chem., 2016; COD 1543385). The relaxed volume is 4.9% smaller. In the measured cell, the relaxed fractional coordinates put every atom but H within 0.13 Å of its measured place, and every H within 0.75 Å. A measured place of H is often rough, above all where it was found with X-rays, which hardly see H and put it too near the atom that it is bonded to."], "notes_on_the_results": {"notes": ["DFT reaches this structure both by itself and after a learned potential has taken the relaxation's first steps. No distortion of lower symmetry was looked for, except any that an order of spins or orbitals brings, so the crystal may be unstable against one.", "The strongest bonds, judged by their lengths, form separate AlC₁₆NH₁₇SBr groups, and the shortest contact between those is H–H at 2.11 Å. Between atoms other than H it is C–C at 3.34 Å.", "The formation energy is relative to N₂ molecules, H₂ molecules, fcc Al, graphite, orthorhombic S₈ and solid Br₂.", "No moments survive from a start with parallel spins.", "The band gap is indirect, from a point near k = (0.2, 0.28, 0.58) to the zone-boundary point k = (0, 0.5, 0). The least direct gap lies at a point near k = (0.5, 0.42, −0.08). Here k is in the reciprocal axes of the conventional cell."]}, "run_times": {"relaxation_and_ground_state": ["The learned potential PET-MAD, first guess at the structure, which DFT may not use (74 atoms): 47 s on 4 vCPUs (Intel Xeon).", "r²SCAN+rVV10 single point, 2 runs (74 atoms, spin-polarised): 16 s (18 k-points) and 29 s (3×3×3 k-mesh) on 16 vCPUs (AMD EPYC).", "r²SCAN+rVV10 relaxation, 4 runs (74 atoms): from 19 s (3×3×3 k-mesh, 2 steps) to 58 s (18 k-points, 13 steps) on 16 vCPUs (AMD EPYC), summing to 2.3 min.", "r²SCAN+rVV10 single point with band energies, 3 runs (74 atoms, 3×3×3 k-mesh): from 16 s (bands at 15 k-points) to 39 s (bands at 69 k-points) on 16 vCPUs (AMD EPYC), summing to 80 s.", "Together these used 74 vCPU-minutes."]}}